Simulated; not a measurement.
{"formula": "CsLiCeS3", "space_group": "P2_1/m", "property": "electric field gradients and quadrupole couplings", "method": {"name": "r²SCAN+rVV10", "program": "dft", "known_error": "In our tests on 74 crystals, 83 quadrupole couplings of various elements lay typically 10% from the measured ones, and within 25% four times in five, though small ones can be far off."}, "notes": ["The gradients are for atoms at rest. Vzz is the tensor's principal value of largest size. A coupling is the size of eQVzz/h, for the isotope's tabulated quadrupole moment Q (Stone, IAEA, INDC(NDS)-0833, 2021). A site's number counts its element's sites in the structure's order.", "Spin–orbit coupling is left out, which can move the gradients at and beside Ce. In our tests it moved some heavy elements' by next to nothing, and Bi's in Bi₂Se₃ by over half.", "The remaining notes are on the crystal's structure and ground state.", "r²SCAN leaves the 4f electron of trivalent Ce at the Fermi level, which can make an insulator a metal. A partly filled 4f shell has several states in r²SCAN, and a calculation can end in one that is up to 0.1 eV per atom above the lowest.", "The gap in r²SCAN+rVV10 is typically 20 to 30% too narrow, by our tests."], "caution": "Some of these results are doubtful; see the notes after them.", "values": {"sites": {"Cs": {"Vzz_1e21_V_per_m2": -6.09, "asymmetry": 0.72, "isotope": "133Cs", "quadrupole_coupling_size_MHz": 0.505, "highest_NQR_line_MHz": 0.102}, "Li": {"Vzz_1e21_V_per_m2": 0.051, "asymmetry": 0.87, "Vzz_axis": "at 63° to its shortest bond (to S)", "isotope": "7Li", "quadrupole_coupling_size_MHz": 0.049, "highest_NQR_line_MHz": 0.028}, "Ce": {"Vzz_1e21_V_per_m2": 10.2, "asymmetry": 0.12}, "S1": {"Vzz_1e21_V_per_m2": 0.44, "asymmetry": 0.09, "isotope": "33S", "quadrupole_coupling_size_MHz": 0.741, "highest_NQR_line_MHz": 0.371}, "S2": {"Vzz_1e21_V_per_m2": 0.3, "asymmetry": 0.24, "isotope": "33S", "quadrupole_coupling_size_MHz": 0.501, "highest_NQR_line_MHz": 0.253}, "S3": {"Vzz_1e21_V_per_m2": 0.86, "asymmetry": 0.62, "isotope": "33S", "quadrupole_coupling_size_MHz": 1.45, "highest_NQR_line_MHz": 0.771}}}, "structure": {"cell": {"a": 9.105, "b": 4.166, "c": 9.547, "beta": 109.12}, "sites": [["Cs", "2e", 0.2165, 0.25, 0.2613], ["Li", "2e", 0.0783, 0.25, 0.5965], ["Ce", "2e", 0.6818, 0.25, 0.1543], ["S", "2e", 0.133, 0.25, 0.8648], ["S", "2e", 0.5233, 0.25, 0.8512], ["S", "2e", 0.8067, 0.25, 0.4445]], "relaxed_in": "r²SCAN+rVV10", "starting_structure": "a calculated one from the Alexandria database"}, "ground_state": {"method": "r²SCAN+rVV10", "program": "dft", "energy_above_hull_meV_per_atom": 18, "magnetic_order": "none"}, "notes_on_the_results": {"notes": ["Where the asymmetry is near 1, Vzz's sign and axis say little.", "The remaining notes are on the crystal's structure and ground state.", "Its Ce comes out tetravalent, with no moment, which is doubtful in a compound without N, O, F or Cl: in our tests Ce was trivalent in all 30 such compounds that had a gap and a measured structure, though most of their formulas ask for that. So the real crystal, if it exists, may have moments on Ce, and then a narrower gap or none, whatever the method's usual error."]}, "run_times": {"this_property": ["r²SCAN+rVV10 single point with electric field gradients (12 atoms, 120 k-points): 21 s on 16 vCPUs (Intel Xeon)."]}}